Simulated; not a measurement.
{"formula": "VCuGa", "space_group": "I4mm", "property": "orbital make-up of the electronic states", "method": {"name": "r²SCAN, with Löwdin's projections of the states", "program": "our DFT code", "known_error": "In our tests on 61 crystals, our DFT code and VASP agreed within 0.05 eV on a centre and 1 point on a share nine times in ten, but another choice of orbitals often changes a share by 10 to 60% of itself, and typically moves a centre by 0.1 eV, or by 0.3 for an early metal's d and 0.7 for a metal's p."}, "notes": ["Our DFT code projects the states on free atoms' orbitals, made orthogonal by Löwdin's method, and our own script averages over energy, so counts and shares are approximate.", "A shell's centre is the mean energy of the middle 80% of its filled states, over all its element's atoms, and its marks are the means around their 10% and 90% points. Its count includes its share of the bonds, so a formally empty shell has one too.", "Energies are from the Fermi level, and states are counted down to −12 eV, or −17 for V 3d, Ga 4s and Ga 4p. A shell may have gaps between its marks, so its centre is a mean and needn't be a level. Weight in a distant band can pull a mark far out, and the centre too.", "Densities of states are of both spins, and are converged to about 5%, except beside narrow peaks and in dips. Those at the Fermi level are averaged over about 0.1 eV, so beside a steep edge they take in its tail.", "The rest of the states lies in shells that aren't named, such as most elements' outer s, or in no orbital, as between the atoms. Most metals' empty p shells aren't projected on, so their neighbours' counts and shares take in part of that weight.", "The remaining notes are on the crystal's structure and ground state.", "r²SCAN can give a metal moments that are too large, or that the real one lacks, and can choose the wrong order."], "caution": "The crystal's structure or ground state is in some doubt; see the notes after the results.", "values": {"filled_shells": {"V 3d": {"electrons_per_atom": 4.0, "centre_eV": -1.63, "lower_mark_eV": -4.0, "upper_mark_eV": -0.4}, "Cu 3d": {"electrons_per_atom": 9.7, "centre_eV": -3.42, "lower_mark_eV": -4.4, "upper_mark_eV": -2.3}, "Ga 4s": {"electrons_per_atom": 1.1, "centre_eV": -7.31, "lower_mark_eV": -10.9, "upper_mark_eV": -2.6}, "Ga 4p": {"electrons_per_atom": 2.5, "centre_eV": -4.14, "lower_mark_eV": -8.9, "upper_mark_eV": -0.9}}, "states_at_the_fermi_level_per_eV_per_atom": 0.41, "mean_states_per_eV_per_atom_in_ranges_from_the_fermi_level": {"−1.5 to 0 eV": 0.74, "−0.3 to 0 eV": 0.49, "0 to 0.3 eV": 0.31, "0 to 1.5 eV": 0.46}, "shares_at_the_fermi_level_percent": {"V 3d": 65, "Ga 4p": 16, "Cu 3d": 7, "Ga 4s": 3, "the rest": 9}, "states_at_the_fermi_level_per_eV_per_atom_of_its_element": {"V 3d": 0.79, "Cu 3d": 0.085, "Ga 4s": 0.04, "Ga 4p": 0.2}}, "structure": {"cell": {"a": 2.642, "c": 11.429}, "sites": [["V", "2a", 0, 0, 0], ["Cu", "2a", 0, 0, 0.3321], ["Ga", "2a", 0, 0, 0.6727]], "relaxed_in": "r²SCAN", "starting_structure": "a calculated one from the Alexandria database"}, "ground_state": {"method": "r²SCAN", "program": "our DFT code", "energy_above_hull_meV_per_atom": 72, "magnetic_order": "antiferromagnetic"}, "notes_on_the_results": {"notes": ["Within 1.5 eV of the Fermi level the density of states, per eV and atom and averaged over about 0.1 eV, is highest (1.08) at −1.20 eV. Within 1.5 eV of the Fermi level it is lowest (0.18) at +0.45 eV.", "The remaining notes are on the crystal's structure and ground state.", "In its magnetic order, a distortion strains the crystal by up to 0.3%, which is averaged out in the structure that is given."]}, "run_times": {"this_property": ["Our DFT code, r²SCAN single point with density of states (6 atoms, 10×10×10 k-mesh, 18×18×18 k-mesh for the density of states, spin-polarised): 2.3 min on 16 vCPUs (Intel Xeon)."]}}